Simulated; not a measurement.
{"material": "amorphous In₈₄Si₁₀Sn₆ oxide", "nominal_atomic_percent": {"In": 32.56, "O": 61.24, "Si": 3.88, "Sn": 2.33}, "how_its_cells_were_made": "The learned potential PET-MAD-S 1.6 cooled 6 melts of about 98 atoms (starting temperature 3100 to 3600 K) at 73 to 200 K/ps, with its pressure corrected to DFT's, to 45% of their starting temperature, and then to 300 K in a few ps. VASP, in r²SCAN+rVV10 without spin, then relaxed each glass's atoms and volume at 0 K. Springs kept the hot anions from pairing. So fast a quench leaves more disorder than a real glass has, and the composition may really crystallise or unmix.", "cell": "Number 5 of 6. One cell's values scatter about the glass's.", "atoms_in_the_cell": {"In": 32, "O": 60, "Si": 4, "Sn": 2}, "structure": {"method": "A learned potential's quench, last relaxed in r²SCAN+rVV10 by our DFT code.", "cubic_cell_side_angstrom": 10.874, "positions_angstrom": {"In": [[7.94, 2.87, 6.9], [7.64, 5.01, 3.97], [0.41, 2.37, 3.32], [6.94, 8.54, 9.98], [0.22, 4.79, 5.35], [8.27, 2.67, 1.85], [10.49, 7.22, 9.9], [2.7, 5.71, 9.95], [10.78, 3.99, 9.01], [2.73, 3.12, 1.23], [4.57, 8.03, 7.78], [5.57, 3.5, 0.41], [2.78, 0.05, 2.64], [4.62, 9.96, 5.0], [7.96, 0.15, 4.35], [5.45, 2.44, 4.09], [3.78, 5.84, 4.84], [10.74, 5.17, 2.05], [9.21, 9.66, 7.18], [8.05, 5.63, 0.33], [6.6, 7.65, 4.84], [1.09, 7.38, 7.05], [10.84, 1.57, 6.95], [3.08, 9.35, 10.28], [8.72, 6.09, 7.37], [5.71, 0.6, 1.18], [2.84, 2.06, 9.09], [7.67, 8.61, 1.96], [2.82, 2.27, 5.86], [10.63, 10.69, 1.84], [8.24, 0.86, 9.66], [4.77, 6.48, 1.76]], "O": [[7.14, 2.0, 0.17], [9.43, 2.28, 8.59], [1.51, 4.07, 2.69], [4.68, 7.7, 5.73], [0.22, 7.08, 3.08], [1.47, 9.48, 1.73], [1.73, 0.39, 6.27], [9.53, 4.07, 0.77], [1.52, 1.45, 1.72], [1.95, 0.25, 9.77], [9.75, 4.32, 3.7], [7.23, 10.12, 0.59], [8.26, 7.06, 3.32], [9.27, 9.57, 3.02], [9.57, 1.41, 2.73], [0.74, 8.97, 10.13], [7.06, 4.4, 1.9], [6.24, 9.4, 3.7], [0.28, 9.1, 5.6], [6.74, 6.99, 8.41], [0.82, 2.77, 5.27], [7.5, 6.1, 5.75], [6.41, 7.27, 0.9], [0.75, 0.19, 3.86], [6.11, 0.88, 5.56], [5.62, 5.99, 3.69], [9.06, 0.82, 6.06], [7.28, 3.19, 4.89], [6.75, 4.43, 7.67], [6.89, 1.23, 2.89], [2.57, 8.31, 8.17], [4.41, 5.81, 8.51], [1.49, 2.78, 7.73], [4.08, 10.24, 1.2], [10.74, 10.69, 8.18], [8.31, 9.0, 5.43], [9.25, 5.49, 9.37], [3.17, 6.85, 3.04], [8.81, 7.63, 0.24], [10.22, 6.64, 5.72], [4.67, 2.49, 2.11], [4.23, 2.07, 10.54], [1.97, 5.87, 5.83], [5.13, 10.08, 7.06], [1.01, 5.92, 8.71], [9.94, 7.83, 7.95], [2.66, 9.43, 4.45], [4.98, 9.02, 9.54], [6.36, 5.02, 10.15], [0.82, 6.31, 0.58], [3.79, 0.97, 4.27], [6.77, 1.4, 8.04], [4.03, 3.74, 5.02], [9.75, 4.19, 6.91], [3.92, 4.87, 0.69], [1.77, 3.69, 10.23], [7.98, 9.88, 8.79], [3.18, 7.46, 0.36], [4.2, 1.67, 7.38], [10.19, 0.26, 10.71]], "Si": [[0.44, 10.49, 9.68], [1.38, 10.22, 5.1], [6.02, 5.48, 8.62], [5.58, 0.78, 7.13]], "Sn": [[1.77, 7.56, 1.88], [9.81, 8.0, 4.33]]}}, "density": {"method": "The volume that VASP's r²SCAN+rVV10 gave after the learned potential's quench.", "known_error": "It was 4% from the measured density (root mean square) in 45 oxide glasses and dense films.", "g_per_cm3": 6.44}, "thermal_conductivity": {"method": "Calculated by the harmonic theory of Allen and Feldman, in r²SCAN+rVV10 without spin, by our plane-wave PAW DFT code. That relaxed the cell's atoms again at its volume, to 0.003 eV/Å, and found its force constants by perturbation theory, at 500 eV and Γ. They were interpolated to 4×4×4 wavevectors, with the long-ranged forces of the Born charges. A mode's diffusivity sums its couplings to the others by the heat flux, and we gave that sum's delta function a Gaussian's standard deviation of 1.1 meV, which is four spacings of the lower half of the modes. The modes have Bose–Einstein statistics, and the structure is frozen at every temperature. Anharmonicity, the long free paths of sound waves, any electrons' heat and a film's interfaces are left out.", "known_error": "It usually reads low, and it failed its check on films. For about 55 bulk oxide glasses at room temperature, it gave a median 0.8 of the measured value, and 0.65 to 1.1 for eight in ten. About a quarter of those were measured as diffusivities, which we multiplied by our own heat capacities. For 19 oxide and nitride films the median was 0.8 too, but that range was 0.5 to 1.6, and it predicted the changes between one laboratory's films no better than assuming none. In–Zn and In–Ga–Zn oxides read 0.45 to 0.75, and no oxide of Hf or Zr could be checked. Other temperatures are nearly unchecked, and the cold values can be much lower still, as Si₃N₄'s was at 100 K.", "at_300_k_w_per_m_k": 0.718, "along_x_y_and_z_at_300_k_w_per_m_k": [0.783, 0.687, 0.684], "by_temperature_w_per_m_k": {"100 K": 0.413, "150 K": 0.539, "200 K": 0.623, "250 K": 0.68, "300 K": 0.718, "400 K": 0.764, "500 K": 0.789, "600 K": 0.803}}, "dielectric_response": {"method": "Perturbation theory in r²SCAN+rVV10 by our DFT code, on a shifted 2×2×2 mesh, with the ions' part from the harmonic modes at Γ. One soft mode can dominate that part in a cell.", "known_error": "These weren't themselves checked against measurements. In 356 oxide cells both constants were a median 2% above those of a method in VASP, whose static constant erred by about 25% against measured oxides. That one was 1.6 to 1.8 times too high for five of nine films with much La or Zr, and only 0.4 to 0.6 of the four highest measured constants, those of Nb₂O₅, SrTa₂O₆, LaLuO₃ and a bismuth borate.", "electronic_dielectric_constant": 4.17, "static_dielectric_constant": 14.1, "mean_born_charges_e": {"In": 3.28, "O": -2.09, "Si": 3.24, "Sn": 3.95}}, "notes_on_the_results": {"remarks": ["1 of the 6 melts showed Bragg peaks at first, and ended amorphous only when cooled again, faster."]}, "run_times": ["r²SCAN+rVV10 relaxation, perturbation theory with a field and Allen–Feldman sums in our DFT code (98 atoms): 595 s on 16 vCPUs (AMD EPYC)."]}